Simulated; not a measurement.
{"formula": "VOs", "space_group": "Pm-3m", "property": "magnetocrystalline anisotropy and orbital moments", "method": {"name": "r²SCAN with spin–orbit coupling, by second variation with a local stand-in for r²SCAN's exchange–correlation kernel in the spins' response", "program": "dft", "known_error": "We haven't tested its orbital moments against measurements."}, "notes": ["Orbital moments are means over a site's atoms, within atomic spheres, in second variation, and positive where parallel to the atom's spin.", "The finest k-mesh has 1,372 points, with 30 empty bands and a smearing of 0.1 eV.", "The remaining notes are on the crystal's structure and ground state.", "r²SCAN can give a metal moments that are too large, or that the real one lacks, and can choose the wrong order."], "structure": {"cell": {"a": 3.009}, "sites": [["V", "1a", 0, 0, 0], ["Os", "1b", 0.5, 0.5, 0.5]], "relaxed_in": "r²SCAN", "starting_structure": "a calculated one from the Materials Project"}, "values": {"anisotropy_constant_MJ_per_m3": null, "spin_magnetisation_T": 0.31, "orbital_moments_μB": {"spins along a": {"V": 0.019, "Os": 0.029}}}, "ground_state": {"method": "r²SCAN", "program": "dft", "energy_above_hull_meV_per_atom": 13, "magnetic_order": "ferromagnetic"}, "notes_on_the_results": {"notes": ["Spin–orbit coupling is added to the collinear state by second variation. In r²SCAN the spin moments within atomic spheres are V 0.80, Os −0.14 μB.", "The crystal and its order are cubic, so to second order in the coupling no direction is favoured. The fourth-order constant that is left isn't calculated. In a metal it is usually some hundredths of a MJ/m³, but can be much more where an atom has a large orbital moment."]}, "run_times": {"this_property": ["r²SCAN single point with force-theorem magnetic anisotropy (2 atoms, 1,372 k-points, spin-polarised): 10 s on 4 vCPUs (AMD EPYC)."]}}